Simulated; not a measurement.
{"formula": "TiAsTe", "space_group": "Immm", "property": "a calculation that gave no result", "of": {"calculation": "the vibrations' shifts with pressure"}, "method": {"name": "the vibrations' shifts with pressure, for the crystal as relaxed in r²SCAN", "program": "dft"}, "caution": "Some of these results are doubtful; see the notes after them.", "structure": {"cell": {"a": 3.597, "b": 5.266, "c": 12.853}, "sites": [["Ti", "4i", 0, 0, 0.3823], ["As", "4g", 0, 0.2469, 0], ["Te", "4j", 0.5, 0, 0.2107]], "relaxed_in": "r²SCAN", "starting_structure": "a measured one from the Crystallography Open Database"}, "ground_state": {"method": "r²SCAN", "program": "dft", "energy_above_hull_meV_per_atom": 14, "magnetic_order": "none"}, "notes_on_the_results": {"notes": ["No shifts with pressure are given, since the cell's shape doesn't follow smoothly."]}, "run_times": {"this_calculation": ["r²SCAN relaxation in a fixed cell, 4 runs (6 atoms, 768 k-points): from 30 s (5 steps) to 44 s (4 steps) on 4 vCPUs, summing to 2.3 min.", "r²SCAN relaxation in a fixed cell, 4 runs (6 atoms, 768 k-points): from 11 s to 15 s (both of those: 4 steps) on 16 vCPUs (AMD EPYC), summing to 52 s.", "Together these used 23 vCPU-minutes."]}}